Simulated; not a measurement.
{"formula": "TlSrMnBr5", "space_group": "C2/c", "property": "magnetic ordering temperature, exchange couplings and magnons", "method": {"name": "r²SCAN+U+rVV10 (U = 1.7 eV on Mn) fit to collinear orders' energies, with a classical Monte Carlo", "program": "The DFT code and UppASD 6.0.2", "known_error": "On oxides and fluorides with a U it was mostly too low, and came within a quarter of the measured ordering temperature for 7 of 9 in our first test but only 1 of 11 in a second, where it gave 0.1 to 2 times the measured one, and it was far too high for a ferromagnetic iodide."}, "notes": ["These values belong to the calculated collinear order, which may well not be the real one, and another order would have others.", "The couplings are from the energies of collinear orders, with the relaxed crystal held. 12 runs were made, in cells of up to 32 atoms. The k-meshes have 8 to 18 points.", "The Curie–Weiss temperature is much rougher than an ordering temperature, and can have the wrong sign where couplings compete.", "With the same couplings, quantum spins S would have mean-field and Curie–Weiss temperatures (S + 1)/S times as large as these classical ones.", "With a U the couplings and magnons may still be too strong. Classical spins order too low, which can hide that in the temperature.", "The values leave out spin–orbit coupling.", "The remaining notes are on the crystal's structure and ground state.", "In our tests on five chlorides and bromides, the gap in r²SCAN with a U was up to 1.5 eV too narrow.", "With spin–orbit coupling a gap in r²SCAN+U+rVV10 is usually too narrow, so it needn't be nearer the real one than the gap without.", "r²SCAN+U+rVV10 can choose the wrong magnetic order, or give one to a crystal that really has none."], "caution": "Some of these results are doubtful; see the notes after them.", "structure": {"cell": {"a": 9.415, "b": 12.825, "c": 10.271, "beta": 112.03}, "sites": [["Tl", "4e", 0, 0.3559, 0.25], ["Sr", "4a", 0, 0, 0], ["Mn", "4e", 0, 0.6798, 0.25], ["Br", "4e", 0, 0.109, 0.25], ["Br", "8f", 0.1364, 0.2089, 0.6326], ["Br", "8f", 0.1702, 0.4311, 0.952]], "relaxed_in": "r²SCAN+U+rVV10 (U = 1.7 eV on Mn)", "starting_structure": "a calculated one from the Alexandria database"}, "values": {"neel_temperature_K": null}, "ground_state": {"method": "r²SCAN+U+rVV10", "program": "dft", "energy_above_hull_meV_per_atom": 90, "magnetic_order": "antiferromagnetic", "kind_of_order_is_decided_in_this_method": false}, "notes_on_the_results": {"notes": ["The fit is too poor for any of the figures below to be given as a value. Such a misfit comes from couplings of more than two spins, from orbitals that are filled differently in different orders, or from longer couplings than could be fitted.", "They are fitted to E = −Σ J e·e over pairs of unit vectors, so a positive J favours parallel spins. There are 4 couplings, out to 8.4 Å, which take in those of longer bonds. Of the couplings, 2 are too small to tell from none, and taken as none. The fit misses the energies by 0.06 meV per spin, where those energies span 0.29 meV per spin. The spins are Mn 5.0 μB, by the orders' net moments.", "The chief couplings in meV, each with the first atom's number of such neighbours and how their spins lie: Mn–Mn −0.06 (2 at 6.90 Å, opposed), −0.06 (2 at 8.36 Å, opposed).", "All of one atom's couplings add up to: Mn +0.25 meV. In such a sum each counts as positive where it favours this order. In the model, parallel spins lie 0.25 meV per spin above this order, with the structure held.", "In the model this order is stable against every small turn, so no spiral, canting or other order lies lower.", "In a classical Monte Carlo (UppASD) it orders at 0.62 K, against 0.97 K in mean field. The Curie–Weiss temperature is −0.97 K for these classical spins.", "Magnons, by UppASD's linear spin-wave theory without anisotropy: their band is 0.10 meV wide, and long waves travel at 0.10 km/s in the fastest direction and 0.03 in the slowest.", "The remaining notes are on the crystal's structure and ground state.", "The magnetic order is undecided, since the lowest states are too close to rank with confidence.", "The gap depends on the order: in r²SCAN+U+rVV10 and on the same k-points, another state, with a net moment of 5.0 μB per formula unit, has a gap that is 0.07 eV narrower."]}, "run_times": {"this_property": ["r²SCAN+U+rVV10 single point, 12 runs (spin-polarised): from 10 s (16 atoms, 18 k-points) to 39 s (32 atoms, 12 k-points) on 16 vCPUs (Intel Xeon), summing to 4.2 min.", "UppASD, classical Heisenberg Monte Carlo temperature scan with the model's ground state and spin waves (2 spins and 4 couplings per cell, supercells of some thousands of spins): 27 s on 16 vCPUs (AMD EPYC).", "Together these used 75 vCPU-minutes."]}}